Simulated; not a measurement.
{"formula": "BaCu2F8", "space_group": "C2", "property": "infrared spectrum", "method": {"name": "r²SCAN, from the harmonic vibrations at Γ and the Born charges", "program": "dft", "known_error": "In our tests of r²SCAN on 200 measured infrared and Raman lines of 41 crystals, half of the frequencies were within 1.6% and nine in ten within 7%, soft ones worst, but no intensity was compared with a measurement."}, "notes": ["By symmetry, the optical modes are 15A + 15B, seen in both Raman and infrared spectra.", "Only a few kinds of bond are examined in naming a mode's motion, so it may also stretch others.", "The lines are at their harmonic, transverse frequencies. Stability away from Γ wasn't calculated. Intensities are areas, averaged over directions and for a mole of the formula as it's written. A relative one has the largest as 100. Brackets give the direction of the field that is absorbed. Only the main shares of the kinetic energy are given.", "The remaining notes are on the crystal's structure and ground state.", "In our tests on oxides and fluorides of Cu or Ag that is beyond divalent, the gap in r²SCAN was typically 45 to 65% narrower than HSE06's, which may itself be too wide."], "caution": "Some of these results are doubtful; see the notes after them.", "structure": {"cell": {"a": 12.422, "b": 5.166, "c": 5.544, "beta": 112.14}, "sites": [["Ba", "2a", 0, 0, 0], ["Cu", "4c", 0.2479, 0.0694, 0.7447], ["F", "4c", 0.1072, 0.1801, 0.6924], ["F", "4c", 0.1096, 0.4564, 0.1944], ["F", "4c", 0.1922, 0.9054, 0.4419], ["F", "4c", 0.1947, 0.7482, 0.9613]], "relaxed_in": "r²SCAN", "starting_structure": "a calculated one from the Alexandria database"}, "values": {"infrared_active_lines": 30, "strongest_line_cm-1": 634, "its_intensity_km_per_mol": 470, "total_intensity_km_per_mol": 1817, "highest_polar_longitudinal_frequency_cm-1": 686, "lines": [{"frequency_cm-1": 67, "symmetry": "A (∥ b)", "relative_intensity": 0, "raman_active": true, "kinetic_energy": "F 95%", "motion": "turns CuF₄ groups"}, {"frequency_cm-1": 70, "symmetry": "B (⊥ b)", "relative_intensity": 3, "raman_active": true, "kinetic_energy": "F 77%, Ba 19%", "motion": "turns CuF₄ groups"}, {"frequency_cm-1": 83, "symmetry": "A (∥ b)", "relative_intensity": 10, "raman_active": true, "kinetic_energy": "Ba 55%, F 29%, Cu 16%"}, {"frequency_cm-1": 91, "symmetry": "A (∥ b)", "relative_intensity": 2, "raman_active": true, "kinetic_energy": "F 87%", "motion": "turns CuF₄ groups"}, {"frequency_cm-1": 101, "symmetry": "B (⊥ b)", "relative_intensity": 9, "raman_active": true, "kinetic_energy": "Ba 46%, F 43%"}, {"frequency_cm-1": 116, "symmetry": "B (⊥ b)", "relative_intensity": 21, "raman_active": true, "kinetic_energy": "Ba 57%, F 29%"}, {"frequency_cm-1": 126, "symmetry": "A (∥ b)", "relative_intensity": 1, "raman_active": true, "kinetic_energy": "F 62%, Cu 37%", "motion": "shifts CuF₄ groups"}, {"frequency_cm-1": 144, "symmetry": "A (∥ b)", "relative_intensity": 0, "raman_active": true, "kinetic_energy": "F 55%, Cu 43%", "motion": "shifts CuF₄ groups"}, {"frequency_cm-1": 150, "symmetry": "B (⊥ b)", "relative_intensity": 5, "raman_active": true, "kinetic_energy": "F 94%", "motion": "turns CuF₄ groups"}, {"frequency_cm-1": 156, "symmetry": "B (⊥ b)", "relative_intensity": 0, "raman_active": true, "kinetic_energy": "Cu 57%, F 40%", "motion": "shifts CuF₄ groups"}, {"frequency_cm-1": 172, "symmetry": "A (∥ b)", "relative_intensity": 0, "raman_active": true, "kinetic_energy": "F 98%", "motion": "turns CuF₄ groups"}, {"frequency_cm-1": 196, "symmetry": "B (⊥ b)", "relative_intensity": 3, "raman_active": true, "kinetic_energy": "F 96%", "motion": "bends CuF₄ groups"}, {"frequency_cm-1": 202, "symmetry": "B (⊥ b)", "relative_intensity": 5, "raman_active": true, "kinetic_energy": "F 98%", "motion": "turns CuF₄ groups"}, {"frequency_cm-1": 215, "symmetry": "A (∥ b)", "relative_intensity": 1, "raman_active": true, "kinetic_energy": "F 89%", "motion": "bends CuF₄ groups"}, {"frequency_cm-1": 267, "symmetry": "A (∥ b)", "relative_intensity": 25, "raman_active": true, "kinetic_energy": "F 60%, Cu 39%", "motion": "bends CuF₄ groups"}, {"frequency_cm-1": 276, "symmetry": "B (⊥ b)", "relative_intensity": 26, "raman_active": true, "kinetic_energy": "F 64%, Cu 35%", "motion": "bends CuF₄ groups"}, {"frequency_cm-1": 288, "symmetry": "B (⊥ b)", "relative_intensity": 1, "raman_active": true, "kinetic_energy": "F 80%, Cu 20%", "motion": "bends CuF₄ groups"}, {"frequency_cm-1": 295, "symmetry": "A (∥ b)", "relative_intensity": 6, "raman_active": true, "kinetic_energy": "F 85%", "motion": "bends CuF₄ groups"}, {"frequency_cm-1": 306, "symmetry": "A (∥ b)", "relative_intensity": 4, "raman_active": true, "kinetic_energy": "F 98%", "motion": "bends CuF₄ groups"}, {"frequency_cm-1": 308, "symmetry": "B (⊥ b)", "relative_intensity": 4, "raman_active": true, "kinetic_energy": "F 98%", "motion": "bends CuF₄ groups"}, {"frequency_cm-1": 319, "symmetry": "B (⊥ b)", "relative_intensity": 9, "raman_active": true, "kinetic_energy": "F 85%", "motion": "bends CuF₄ groups"}, {"frequency_cm-1": 322, "symmetry": "A (∥ b)", "relative_intensity": 1, "raman_active": true, "kinetic_energy": "F 81%, Cu 19%", "motion": "bends CuF₄ groups"}, {"frequency_cm-1": 481, "symmetry": "A (∥ b)", "relative_intensity": 0, "raman_active": true, "kinetic_energy": "F 100%", "motion": "stretches Cu–F"}, {"frequency_cm-1": 482, "symmetry": "B (⊥ b)", "relative_intensity": 4, "raman_active": true, "kinetic_energy": "F 100%", "motion": "stretches Cu–F antisymmetrically"}, {"frequency_cm-1": 543, "symmetry": "A (∥ b)", "relative_intensity": 2, "raman_active": true, "kinetic_energy": "F 100%", "motion": "stretches Cu–F"}, {"frequency_cm-1": 553, "symmetry": "B (⊥ b)", "relative_intensity": 0, "raman_active": true, "kinetic_energy": "F 100%", "motion": "stretches Cu–F symmetrically"}, {"frequency_cm-1": 634, "symmetry": "B (⊥ b)", "relative_intensity": 100, "raman_active": true, "kinetic_energy": "F 62%, Cu 38%", "motion": "stretches Cu–F antisymmetrically"}, {"frequency_cm-1": 637, "symmetry": "A (∥ b)", "relative_intensity": 34, "raman_active": true, "kinetic_energy": "F 62%, Cu 38%", "motion": "stretches Cu–F antisymmetrically"}, {"frequency_cm-1": 644, "symmetry": "B (⊥ b)", "relative_intensity": 99, "raman_active": true, "kinetic_energy": "F 59%, Cu 41%", "motion": "stretches Cu–F antisymmetrically"}, {"frequency_cm-1": 653, "symmetry": "A (∥ b)", "relative_intensity": 7, "raman_active": true, "kinetic_energy": "F 62%, Cu 38%", "motion": "stretches Cu–F antisymmetrically"}]}, "ground_state": {"method": "r²SCAN", "program": "dft", "energy_above_hull_meV_per_atom": 64, "magnetic_order": "none"}, "notes_on_the_results": {"notes": ["The second strongest line, at 644 cm⁻¹, is 99% as strong as the strongest, so a small error could make them change places.", "The Born charges, as means over directions and each element's atoms, are 2.81 for Ba, 1.92 for Cu and −0.83 for F. A line's dipole needn't follow from the mean Born charges, since their principal values run from 1.49 to 2.50 for Cu and from −1.88 to −0.20 for F."]}, "run_times": {"this_property": ["r²SCAN DFPT Γ-point phonons, permittivity and Born charges with their ground state (11 atoms, 128 k-points, further k-points of its own for the field's response): 59 s on 16 vCPUs (AMD EPYC)."]}}